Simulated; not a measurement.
{"formula": "SrRuRhAs2", "space_group": "I-4m2", "property": "orbital make-up of the electronic states", "method": {"name": "r²SCAN, with Löwdin's projections of the states", "program": "our DFT code", "known_error": "In our tests on 61 crystals, our DFT code and VASP agreed within 0.05 eV on a centre and 1 point on a share nine times in ten, but another choice of orbitals often changes a share by 10 to 60% of itself, and typically moves a centre by 0.1 eV, or by 0.3 for an early metal's d and 0.7 for a metal's p."}, "notes": ["Our DFT code projects the states on free atoms' orbitals, made orthogonal by Löwdin's method, and our own script averages over energy, so counts and shares are approximate.", "A shell's centre is the mean energy of the middle 80% of its filled states, over all its element's atoms, and its marks are the means around their 10% and 90% points. Its count includes its share of the bonds, so a formally empty shell has one too.", "Energies are from the Fermi level, and states are counted down to −12 eV, or −17 for As 4s and As 4p. A shell may have gaps between its marks, so its centre is a mean and needn't be a level. Weight in a distant band can pull a mark far out, and the centre too.", "Densities of states are of both spins, and are converged to about 5%, except beside narrow peaks and in dips. Those at the Fermi level are averaged over about 0.1 eV, so beside a steep edge they take in its tail.", "The rest of the states lies in shells that aren't named, such as most elements' outer s, or in no orbital, as between the atoms. Most metals' empty p shells aren't projected on, so their neighbours' counts and shares take in part of that weight.", "The empty d shell of Sr is projected on for the shares, and not for the counts.", "The d shell of Sr is wide enough to take in part of the neighbours' states, so its weight at the Fermi level can be too high."], "values": {"filled_shells": {"Ru 4d": {"electrons_per_atom": 7.4, "centre_eV": -2.78, "lower_mark_eV": -5.3, "upper_mark_eV": -1.1}, "Rh 4d": {"electrons_per_atom": 8.3, "centre_eV": -3.27, "lower_mark_eV": -5.4, "upper_mark_eV": -1.4}, "As 4s": {"electrons_per_atom": 1.7, "centre_eV": -12.06, "lower_mark_eV": -12.7, "upper_mark_eV": -6.9}, "As 4p": {"electrons_per_atom": 3.7, "centre_eV": -4.38, "lower_mark_eV": -6.0, "upper_mark_eV": -1.5}}, "states_at_the_fermi_level_per_eV_per_atom": 0.36, "mean_states_per_eV_per_atom_in_ranges_from_the_fermi_level": {"−1.5 to 0 eV": 0.48, "−0.3 to 0 eV": 0.3, "0 to 0.3 eV": 0.38, "0 to 1.5 eV": 0.66}, "shares_at_the_fermi_level_percent": {"Ru 4d": 26, "As 4p": 24, "Sr 4d": 23, "Rh 4d": 15, "As 4s": 2, "the rest": 11}, "states_at_the_fermi_level_per_eV_per_atom_of_its_element": {"Sr 4d": 0.41, "Ru 4d": 0.46, "Rh 4d": 0.27, "As 4s": 0.017, "As 4p": 0.22}}, "structure": {"cell": {"a": 4.088, "c": 12.011}, "sites": [["Sr", "2a", 0, 0, 0], ["Ru", "2c", 0, 0.5, 0.25], ["Rh", "2d", 0, 0.5, 0.75], ["As", "4e", 0, 0, 0.359]], "relaxed_in": "r²SCAN", "starting_structure": "a calculated one from the Open Quantum Materials Database"}, "ground_state": {"method": "r²SCAN", "program": "our DFT code", "energy_above_hull_meV_per_atom": 0, "magnetic_order": "none"}, "notes_on_the_results": {"notes": ["Within 1.5 eV of the Fermi level the density of states, per eV and atom and averaged over about 0.1 eV, is highest (1.41) at the lower end of that range. Within 1.5 eV of the Fermi level it is lowest (0.27) at −0.35 eV."]}, "run_times": {"this_property": ["Our DFT code, r²SCAN single point with density of states, 2 runs (5 atoms, 9×9×9 k-mesh, 17×17×17 k-mesh for the density of states): 65 to 84 s each on 4 vCPUs (AMD EPYC).", "Of these, the runs added for the analysis of the shells (methods run: r²SCAN) used 5.6 vCPU-minutes.", "Of these, the runs added for the analysis of the Fermi level (methods run: r²SCAN) used 4.3 vCPU-minutes.", "A calculation may also rest on runs that weren't added for it."]}}